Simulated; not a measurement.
{"formula": "Ba4PtTi2O10", "space_group": "Cmce", "property": "point defect", "of": {"defect": "F on O's site", "site": ["O", "8f", 0, 0.2302, 0.351]}, "method": {"name": "HSE06 supercell at one k-point, with the atoms held where r²SCAN left them after a search in PBEsol, and corrected for its size", "program": "VASP 6.6.1, with our DFT code for the band gap and the permittivities, and pydefect 0.10.1 for the correction"}, "notes": ["Only the nearest neighbours are listed, so longer bonds may be left out.", "In such a compound of Pt and Ti, HSE06's gap may be too wide as well as too narrow, and the levels' depths err with it.", "The remaining notes are on the crystal's structure and ground state.", "In our tests on compounds of Rh, Ir, Pd, Pt or Au with oxygen or a halogen, the gap in r²SCAN was typically 30 to 50% narrower than HSE06's, which may itself be too wide.", "With spin–orbit coupling a gap in r²SCAN is usually too narrow, so it needn't be nearer the real one than the gap without."], "caution": "The crystal's structure or ground state is in some doubt; see the notes after the results.", "structure": {"cell": {"a": 5.786, "b": 13.403, "c": 13.134}, "sites": [["Ba", "8f", 0, 0.0306, 0.3593], ["Ba", "8f", 0, 0.2346, 0.1049], ["Pt", "4a", 0, 0, 0], ["Ti", "8f", 0, 0.1368, 0.8444], ["O", "8e", 0.25, 0.3767, 0.25], ["O", "8f", 0, 0.0352, 0.151], ["O", "8f", 0, 0.2302, 0.351], ["O", "16g", 0.2251, 0.1095, 0.9615]], "relaxed_in": "r²SCAN", "starting_structure": "a calculated one from the Materials Project"}, "values": {"host_band_gap_eV": 3.71, "stable_charges": [1, -1], "transition_levels": [{"charges": "+1/-1", "above_valence_band_eV": 2.51, "below_conduction_band_eV": 1.2}]}, "ground_state": {"method": "r²SCAN", "program": "our DFT code", "energy_above_hull_meV_per_atom": 0, "magnetic_order": "none"}, "notes_on_the_results": {"notes": ["Charges from +1 to −1 were calculated, in a supercell of 102 atoms whose images lie 11.0 Å apart. There, at one mean-value k-point, away from Γ, VASP relaxed ten defect structures with PBEsol, and then, with r²SCAN, the best at each charge that the defect held. A relaxation stops, often at its first step in the second functional, once it is predicted to gain under 4 meV more in the first or 8 meV in the second, and that gain is counted. One that runs out of steps may have up to 50 meV left. The size correction (after Kumagai and Oba) uses a static permittivity of 17 to 35 by axis. Of three sites it is on the one that is lowest at a charge of +1, by 0.42 and 0.73 eV in PBEsol. Its other charges were started only there, and on another site its levels may differ. Of the four sites that O has, only three were calculated.", "VASP then ran HSE06 on three of the defect's structures and on the perfect cell, with the atoms held. Those are the states that were stable in r²SCAN or might become so, and the hybrid hasn't tested any other charge. The valence-band top is the perfect cell's highest level, moved by r²SCAN's step from its k-point to the true top, and the gap of 3.7 eV is HSE06's by our DFT code. These values leave out spin–orbit coupling, which narrows the ground state's gap by 0.11 eV.", "As the Fermi level rises through the gap, the defect's charge goes from +1 to −1. (+1/−1) lies 2.51 eV above the valence-band top and 1.20 eV below the conduction-band bottom. It takes more than one electron at once (negative U), and there the charge 0 lies 0.33 eV higher.", "Counting from the valence-band top, the study from r²SCAN's energies, in the same gap, has (+1/−1) at 2.53 eV.", "At a charge of +1, it has 1 Ti at 2.08 Å and 3 Ba at 2.67 to 2.97 Å, where O had 1 Ti at 1.78 Å and 3 Ba at 2.68 to 2.95 Å. At a charge of −1, it has 1 Ti at 2.16 Å, 1 O at 2.61 Å and 3 Ba at 2.62 to 2.84 Å, where O had 1 Ti at 1.78 Å, 2 Ba at 2.68 to 2.95 Å and 1 O at 2.78 Å, and lies 0.5 Å off the site, and one O atom has moved 0.8 Å towards the defect's site.", "The remaining notes are on the crystal's structure and ground state.", "The ground state's band edges weren't searched for again with spin–orbit coupling, so its gap with that may be too wide."], "on_the_method": {"known_error": "Twenty donors' levels were 0.13 eV from measured ones on average, but the eight deeper than 0.1 eV were 0.3 off and the worst 1.2."}}, "run_times": {"this_property": ["Our DFT code, HSE06 single point with band energies (34 atoms, 24 k-points, bands at 1 k-point): 3.3 min on 32 vCPUs (AMD EPYC).", "Our DFT code, r²SCAN single point with band energies (34 atoms, 75 k-points, bands at 4 k-points): 15 s on 16 vCPUs (AMD EPYC).", "Our DFT code, r²SCAN DFPT Γ-point phonons, permittivity and Born charges with their ground state (34 atoms, 30 k-points, further k-points of its own for the field's response): 3.3 min on 16 vCPUs (AMD EPYC).", "pydefect, finite-size charge corrections, 11 runs: 3 to 5 s each on 4 vCPUs, summing to 35 s.", "Its runs, timed or not, include those on the perfect crystal, and the semilocal search for the defect's structures."]}}